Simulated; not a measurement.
{"formula": "CeHf3O8", "space_group": "P1", "property": "point defect", "of": {"defect": "Gd on Ce's site"}, "method": {"name": "HSE06 supercell at one k-point, with the atoms held where r²SCAN left them after a search in PBEsol, and corrected for its size, with the 4f electrons of Gd held in the core, as many as Gd³⁺ has", "program": "VASP 6.6.1, with our DFT code for the band gap and the permittivities, and pydefect 0.10.1 for the correction", "known_error": "This sort of defect wasn't checked systematically, but donors' levels deeper than 0.1 eV were 0.3 eV from measured ones on average, and anion vacancies' 0.5 eV; any level at which the 4f shell of Gd gains or loses an electron is missing, and so is any charge that needs one; it binds localised holes less deeply than our study in r²SCAN, by up to 2 eV in the widest gaps."}, "notes": ["Charges from +1 to −1 were calculated, in a supercell of 96 atoms whose images lie 10.6 Å apart. There, at one mean-value k-point, away from Γ, VASP relaxed eight defect structures with PBEsol, and then, with r²SCAN, the best at each charge that the defect held. A relaxation stops, often at its first step in the second functional, once it is predicted to gain under 4 meV more in the first or 8 meV in the second, and that gain is counted. One that runs out of steps may have up to 50 meV left. The size correction (after Kumagai and Oba) uses a static permittivity of 25 to 32 by axis.", "This Gd has no valence electron left to give once the defect's charge is −1, so at +1 the further holes are on the host's atoms, some of which may have formed a new bond. Only the nearest neighbours are listed, so longer bonds may be left out.", "The remaining notes are on the crystal's structure and ground state.", "The gap in r²SCAN is typically 20 to 30% too narrow, by our tests.", "With spin–orbit coupling a gap in r²SCAN is usually too narrow, so it needn't be nearer the real one than the gap without."], "caution": "Some of these results are doubtful; see the notes after them.", "values": {"host_band_gap_eV": 3.66, "stable_charges": [1, -1], "transition_levels": [{"charges": "+1/-1", "above_valence_band_eV": 0.9, "below_conduction_band_eV": 2.76}]}, "structure": {"cell": {"a": 5.154, "b": 5.175, "c": 5.311, "alpha": 91.42, "beta": 90.39, "gamma": 91.58}, "sites": [["Ce", "1a", 0, 0, 0], ["Hf", "1a", 0.0246, 0.5139, 0.4563], ["Hf", "1a", 0.4815, 0.5132, 0.9538], ["Hf", "1a", 0.4838, 0.0194, 0.513], ["O", "1a", 0.2192, 0.2694, 0.705], ["O", "1a", 0.244, 0.7559, 0.74], ["O", "1a", 0.2951, 0.7592, 0.2535], ["O", "1a", 0.2996, 0.2706, 0.2233], ["O", "1a", 0.6626, 0.1782, 0.8456], ["O", "1a", 0.7218, 0.6904, 0.6495], ["O", "1a", 0.8116, 0.6293, 0.1434], ["O", "1a", 0.8166, 0.1615, 0.365]], "relaxed_in": "r²SCAN", "starting_structure": "an ordered model of a disordered alloy, made by putting other elements into a structure from the Materials Project or the Crystallography Open Database and relaxing it with the learned potential PET-OMat"}, "ground_state": {"method": "r²SCAN", "program": "our DFT code", "energy_above_hull_meV_per_atom": 56, "magnetic_order": "none"}, "notes_on_the_results": {"notes": ["VASP then ran HSE06 on four of the defect's structures and on the perfect cell, with the atoms held. Those are the states that were stable in r²SCAN or might become so, and the hybrid hasn't tested any other charge. The valence-band top is the perfect cell's highest level, moved by r²SCAN's step from its k-point to the true top, and the gap of 3.7 eV is HSE06's by our DFT code. These values leave out spin–orbit coupling, which narrows the ground state's gap by 0.12 eV.", "As the Fermi level rises through the gap, the defect's charge goes from +1 to −1. (+1/−1) lies 0.90 eV above the valence-band top and 2.76 eV below the conduction-band bottom. It takes more than one electron at once (negative U), and there the charge 0 lies 0.12 eV higher.", "Counting from the valence-band top, the study from r²SCAN's energies, in the same gap, has (+1/0) unsettled at 0.64 eV; (0/−1) at 0.86 eV. That study's energy at a charge of 0 isn't plain r²SCAN's, whose self-interaction tends to spread a carrier. The trapped hole's energy is taken from its orbital, as calculated in the same structure without that carrier.", "At a charge of −1, it has 7 O at 2.21 to 2.43 Å, where Ce had 7 O at 2.16 to 2.42 Å. At a charge of +1, it has 7 O at 2.25 to 2.40 Å, where Ce had 7 O at 2.16 to 2.42 Å, and lies 0.3 Å off the site, and one O atom has moved 1.3 Å off its site.", "At a charge of +1, HSE06 leaves a force of 1.1 eV/Å, net of any in the perfect cell, on an atom, so that state might gain up to some tenths of an eV by relaxing. With self-interaction taken out, the study in r²SCAN traps a hole 0.86 eV from the valence-band top, at a charge of 0. Methods can differ by half an eV or more on such a carrier, even on one structure.", "The 4f electrons of Gd are held in the core, so any band edge, level or trapping that they would bring is left out. Much of the conduction-band bottom lies on Ce, whose 4f levels r²SCAN misplaces, so the defect's levels are less sure than usual.", "HSE06 often makes so wide a gap too narrow, by a few tenths of an eV or, in the widest, by over 2 eV, so levels may lie further from one edge or both than is given, and one just inside the true gap may be missed."]}, "run_times": {"this_property": ["Our DFT code, r²SCAN single point (12 atoms, 72 k-points): 21 s on 4 vCPUs (AMD EPYC).", "Our DFT code, HSE06 single point with band energies (12 atoms, 72 k-points, bands at 3 k-points): 1.7 min on 16 vCPUs (AMD EPYC).", "Our DFT code, r²SCAN single point with band energies (12 atoms, 128 k-points, bands at 4 k-points): 43 s on 4 vCPUs (AMD EPYC).", "Our DFT code, r²SCAN DFPT Γ-point phonons, permittivity and Born charges with their ground state (12 atoms, 108 k-points, 144-point k-mesh for the field's response in a reduced basis): 17 min on 16 vCPUs (AMD EPYC).", "pydefect, finite-size charge corrections, 19 runs: 2 to 4 s each on 4 vCPUs, summing to 47 s.", "Its runs, timed or not, include those on the perfect crystal, and the semilocal search for the defect's structures."]}}